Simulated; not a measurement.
{"formula": "TlSbO3", "space_group": "R-3", "property": "one free layer's structure and bands, and the energy to peel it off the crystal", "method": {"name": "r²SCAN+rVV10, with HSE06 for the gap that is marked so", "program": "dft", "known_error": "In our tests its exfoliation energies lay within the wide scatter of measurements for three crystals and 35% under the one measurement for a fourth, the gaps of 11 monolayers were on average a fifth narrower than tunnelling spectra give on a substrate (which itself narrows them), and the ionisation energies of three dichalcogenides were within 0.15 eV of the usual values on a substrate, so that with the narrow gaps their affinities came out 0.4 to 0.6 eV too large, while wide-gap BN's ionisation energy was 1.5 eV too small. Those tests were all without HSE06."}, "notes": ["The layer's other figures leave out spin–orbit coupling.", "The layer was relaxed with about 14 Å of vacuum between its images, keeping its symmetry, and wasn't tested for distortions or unstable vibrations. Its cell is converged to about 0.3% by its stress, with any steps made between relaxations in fixed cells.", "The space group and the ground state are the bulk crystal's, as are the sizes of the errors in the later notes, though their warnings about the method hold for the layer too.", "The remaining notes are on the crystal's structure and ground state.", "The gap in r²SCAN+rVV10 is typically 20 to 30% too narrow, by our tests."], "caution": "Some of these results are doubtful; see the notes after them.", "structure": {"free_layer": {"layer_group_in_its_standard_setting": "p-31m", "cell": {"a": 5.303, "b": 5.303, "gamma": 120.0}, "columns": ["element", "x", "y", "height_Å"], "atoms": [["Tl", 0.0, 0.0, -2.634], ["Tl", 0.0, 0.0, 2.634], ["Sb", 0.3333, 0.6667, 0.0], ["Sb", 0.6667, 0.3333, 0.0], ["O", 0.0, 0.6211, -1.107], ["O", 0.3789, 0.3789, -1.107], ["O", 0.6211, 0.0, -1.107], ["O", 0.0, 0.3789, 1.107], ["O", 0.3789, 0.0, 1.107], ["O", 0.6211, 0.6211, 1.107]], "relaxed_in": "r²SCAN+rVV10"}, "bulk_crystal": {"cell": {"a": 5.322, "c": 21.064}, "sites": [["Tl", "6c", 0, 0, 0.1248], ["Sb", "6c", 0, 0, 0.3335], ["O", "18f", -0.0001, 0.381, 0.0526]], "relaxed_in": "r²SCAN+rVV10", "starting_structure": "a calculated one from the Materials Project"}}, "values": {"exfoliation_energy_meV_per_Å2": 17.1, "exfoliation_energy_meV_per_atom": 42, "layer_band_gap_eV": 3.47, "layer_gap_is_direct": false, "layer_least_direct_gap_eV": 3.74, "layer_valence_top_at": "K", "layer_conduction_bottom_at": "Γ", "layer_band_gap_hse06_eV": 4.08, "layer_band_gap_with_spin_orbit_eV": 3.41, "layer_ionisation_energy_eV": 5.97, "layer_electron_affinity_eV": 2.5, "layer_magnetic_order": "none", "layer_thickness_between_outermost_nuclei_Å": 5.27, "layer_strain_when_freed_percent": -0.4, "layer_spacing_in_the_crystal_Å": 7.02, "shortest_contact_between_layers_Å": 3.54}, "ground_state": {"method": "r²SCAN+rVV10", "program": "dft", "energy_above_hull_meV_per_atom": 0, "magnetic_order": "none"}, "notes_on_the_results": {"notes": ["Where the edges lie is less sure than the gap, since other valleys may come close.", "In HSE06, by the DFT code, at the same positions and without spin–orbit coupling, the layer's gap is 4.08 eV, indirect by 0.29 eV. The crystal's gap in HSE06 is 3.26 eV.", "In the DFT code's r²SCAN+rVV10, the layer's gap is 3.41 eV with spin–orbit coupling and 3.47 eV without.", "The shortest contact between the crystal's layers is Tl–Tl, which may be partly a chemical bond, unlike those in the van der Waals crystals of our tests."]}, "run_times": {"this_property": ["r²SCAN+rVV10 single point, 5 runs (10 atoms): from 7 s (16 k-points, cell with vacuum) to 12 s (100 k-points) on 4 vCPUs (AMD EPYC), summing to 48 s.", "r²SCAN+rVV10 relaxation in a fixed cell, 3 runs (10 atoms, 25 k-points, cell with vacuum): from 12 s (4 steps) to 13 s (5 steps) on 4 vCPUs (AMD EPYC), summing to 37 s.", "r²SCAN+rVV10 single point with band energies, 2 runs (10 atoms, 25 k-points, bands at 39 k-points, cell with vacuum): 8 to 10 s each on 16 vCPUs (AMD EPYC).", "r²SCAN+rVV10 single point with band energies, 2 runs (10 atoms, 25 k-points, cell with vacuum): 11 s (bands at 13 k-points) and 12 s (bands at 14 k-points) on 4 vCPUs (AMD EPYC).", "HSE06 single point with band energies, 2 runs (10 atoms, bands at 2 k-points): 17 s (16 k-points, cell with vacuum) and 21 s (81 k-points) on 16 vCPUs (AMD EPYC).", "r²SCAN+rVV10+SOC single point with band energies (10 atoms, 16 k-points, bands at 12 k-points, cell with vacuum): 9 s on 16 vCPUs (AMD EPYC).", "Together these used 25 vCPU-minutes."]}}